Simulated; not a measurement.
{"formula": "BaSrAgGe3", "space_group": "Fmmm", "property": "optical response and colour of a metal", "method": {"name": "r²SCAN", "program": "dft", "known_error": "In our tests on 21 metals, its reflectance near 633 nm missed the measured one by 4 percentage points in the median, but by 19 to 28 in copper, TiN and AuAl₂, and in an earlier test by 38 in VN."}, "notes": ["The spectrum is that of independent particles, without local fields or spin–orbit coupling. The free electrons' damping isn't calculated, but taken as 0.1 eV. The transitions between bands are smeared by 0.1 eV, and their lifetimes, which would smooth peaks and dips, are left out.", "A reflectance is a flat surface's at normal incidence, and the colour is that of its mirror reflection in daylight. They and ε are means over polarisations. The film is free-standing and has that mean ε, and the sunlight is AM1.5G. The sphere is far smaller than the wavelength, and a value for a range is a mean over photon energy.", "The lowest plasmon is taken as the first energy at which ε₁ rises through zero with an ε₂ under 2, or under 5 if that zero is sharp. The strongest peak of energy loss can lie far higher. Over 8 eV ε₁ often grazes zero, so the plasmon can be many eV wide, and another zero could have counted. Its energy hasn't been tested against measurement."], "values": {"unscreened_plasma_energy_of_free_electrons_eV": 1.48, "least_unscreened_plasma_energy_over_polarisations_eV": 1.18, "polarisation_of_plasmon_and_onset": "along a", "lowest_plasmon_eV": 11.66, "interband_onset_eV": null, "reflectance_percent": {"450 nm": 44, "550 nm": 43, "633 nm": 42, "650 nm": 41}, "permittivity_at_633_nm": {"ε1": 8.6, "ε2": 16}, "interband_ε2": {"0.5 eV": 13, "0.75 eV": 20, "1 eV": 18, "1.25 eV": 14, "1.5 eV": 13, "2 eV": 16, "3 eV": 12, "5 eV": 6.4}, "colour_CIELAB": {"L*": 72, "a*": -1, "b*": -1, "C*": 2}, "sunlight_absorbed_by_an_opaque_piece_percent": 57, "daylight_through_a_10_nm_film_percent": 29, "width_of_hyperbolic_range_eV": 0.0, "absorption_of_a_small_sphere_in_water_um2_per_um3": {"400 to 700 nm": 12, "700 to 1350 nm": 5.6}, "mean_interband_ε2_from_800_to_2500_nm": 16}, "structure": {"cell": {"a": 8.822, "b": 9.641, "c": 15.12}, "sites": [["Ba", "8h", 0, 0.2472, 0], ["Sr", "8f", 0.25, 0.25, 0.25], ["Ag", "8i", 0, 0, 0.332], ["Ge", "8i", 0, 0, 0.1644], ["Ge", "16n", 0.2462, 0, 0.0831]], "relaxed_in": "r²SCAN", "starting_structure": "a calculated one from the Open Quantum Materials Database"}, "ground_state": {"method": "r²SCAN", "program": "dft", "energy_above_hull_meV_per_atom": 5, "magnetic_order": "none"}, "notes_on_the_results": {"notes": ["The free electrons' plasma energy is 1.48 eV (1.7 along a, 1.2 along b and 1.5 along c). The plasmon is given for light polarised along a, where the crystal conducts best. That polarisation's ε₁ first rises through zero at 0.30 eV, but with an ε₂ of 17 that is too damped to count as a plasmon. The lowest zero that is sharp, or has little loss, is the plasmon at 11.66 eV.", "Up to 8 eV, the mean ε₂ of the transitions between bands has local peaks of 20 at 0.8 eV and 16 at 2.0 eV. For light polarised along a, the ε₂ of the transitions between bands is already over 1 at 0.3 eV, the lowest energy that is looked at, so no onset is given. A clear window, in which it stays under 1 just above the plasmon, is looked for only where the plasmon lies under 5 eV.", "At 633 nm, by axis, ε is 8.0 + 21i along a, 7.0 + 3.6i along b and 11 + 24i along c. Depending on the polarisation, it reflects 50% along a, 24% along b and 52% along c, a contrast of 28 points.", "The absorption of a small sphere of it in water has no strong, clear peak between 0.5 and 5 eV, but rises to 76 μm² per μm³ by 5 eV. The sphere's plasmon needs ε₁ near −3.5 and a small ε₂.", "From 3.12 eV to 6.01 eV, ε₁ is negative for one polarisation and positive for another, and that is the widest of several such stretches. But to count as hyperbolic it has to be larger in size than ε₂ in both, and no such range is 0.05 eV wide. Within that stretch it comes nearest at 4.56 eV, where ε is −3.0 + 8.4i along a, 3.3 + 7.0i along b and −3.8 + 7.9i along c."]}, "run_times": {"this_property": ["r²SCAN single point with independent-particle optics (12 atoms, 180 k-points, 190 bands, k·p interpolation between the k-points): 3.6 min on 4 vCPUs (AMD EPYC)."]}}